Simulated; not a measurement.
{"formula": "LaMnAl11O19", "space_group": "P6_3mc", "property": "relaxed structure and formation energy", "method": {"name": "r²SCAN+U (U = 1.7 eV on Mn)", "program": "dft", "known_error": "On oxides and halides with a U in our tests, it missed measured formation enthalpies by 0.03 eV per atom and volumes by 1% on average. Its competing phases and elements may have used any of our builds. Put on one zero, their energies agreed within 0.13 meV per atom in nine of ten, but about one magnetic run in fifty ended in another state."}, "notes": ["A learned potential took the relaxation's first steps, and DFT finished it. No distortion of lower symmetry was looked for, except any that an order of spins or orbitals brings, so the crystal may be unstable against one.", "The hull is built from a list of measured and predicted phases of these elements, in the same method. Most of those were relaxed by a learned potential and then loosely by DFT, which in a few left the potential's cell as it was.", "The energies of the metals with a U, and of O₂, F₂ and Cl₂, each have a shift that is fitted to measured formation enthalpies.", "A label such as Al1 counts that element's sites, in the structure's order.", "The formation energy is relative to double hcp La, Mn's fitted energy, fcc Al and O₂'s fitted energy.", "Our list of phases has no other structure of this formula, so none was compared.", "Its gap is called direct or indirect in the zone of the magnetic cell, which is twice as large as the crystal's primitive cell and folds its bands.", "In our tests on oxides of divalent Mn or Ni, the gap in r²SCAN with a U was mostly too narrow, by up to 1.8 eV.", "r²SCAN+U can choose the wrong magnetic order, or give one to a crystal that really has none."], "values": {"formation_energy_eV_per_atom": -3.365, "energy_above_hull_meV_per_atom": 0, "band_gap_eV": 3.35, "gap_is_direct": true, "least_direct_gap_eV": 3.35, "density_g_per_cm3": 4.37, "volume_Å3_per_atom": 9.43, "magnetic_order": "antiferromagnetic", "kind_of_order_is_decided_in_this_method": true, "net_moment_μB_per_formula_unit": 0.0, "dimensions_of_bonding": 3, "is_polar": true, "nearest_neighbours_Å": {"Al–O": 1.77, "Mn–O": 1.97, "La–O": 2.66}, "neighbours": {"La": "12 O (3 at 2.66, 3 at 2.71 and 6 at 2.80 Å) [LaO₁₂ anticuboctahedron]", "Mn": "4 O (3 at 1.97 and 1 at 2.01 Å) [MnO₄ tetrahedron]", "Al1, Al6 and Al7": "6 O at 1.82 to 2.04 Å [AlO₆ octahedron, uneven bonds, angles 80 to 99°]", "Al2": "5 O (3 at 1.77, 1 at 1.83 and 1 at 2.62 Å)", "Al3 and Al4": "6 O at 1.86 to 2.00 Å [AlO₆ octahedron, angles 80 to 102°]", "Al5": "4 O at 1.81 Å [AlO₄ tetrahedron]", "O1": "4 Al (3 at 1.82 and 1 at 2.62 Å)", "O2": "4 Al (1 at 1.83 and 3 at 1.92 Å)", "O3 and O5": "3 Al at 1.86 to 1.89 Å and 1 Mn at 1.97 to 2.01 Å", "O4 and O6": "4 Al at 1.81 to 2.04 Å", "O7": "3 Al (1 at 1.77, 1 at 1.99 and 1 at 2.00 Å) and 2 La at 2.80 Å", "O8 and O9": "3 Al at 1.86 to 1.87 Å and 1 La at 2.66 to 2.71 Å"}, "shortest_distances_of_other_pairs_Å": {"Al–Al": 2.68, "La–Al": 3.25, "Mn–Al": 3.27}, "lowest_mixture_of_other_formulas": [{"formula": "Al2O3", "space_group": "R-3c", "share_of_atoms": 0.625, "formation_energy_eV_per_atom": -3.397, "structure_is_from": "the Materials Project"}, {"formula": "MnAl2O4", "space_group": "Fd-3m", "share_of_atoms": 0.219, "formation_energy_eV_per_atom": -3.024, "structure_is_from": "the Materials Project"}, {"formula": "LaAlO3", "space_group": "R-3c", "share_of_atoms": 0.156, "formation_energy_eV_per_atom": -3.706, "structure_is_from": "the Materials Project"}], "energy_above_that_mixture_meV_per_atom": -1}, "structure": {"cell": {"a": 5.602, "c": 22.21}, "sites": [["La", "2b", "1/3", "2/3", -0.0017], ["Mn", "2b", "1/3", "2/3", 0.2719], ["Al", "2a", 0, 0, 0.2499], ["Al", "2a", 0, 0, 0.4835], ["Al", "2b", "1/3", "2/3", 0.4352], ["Al", "2b", "1/3", "2/3", 0.5559], ["Al", "2b", "1/3", "2/3", 0.7219], ["Al", "6c", 0.1668, 0.8332, 0.8548], ["Al", "6c", 0.1683, 0.8317, 0.138], ["O", "2a", 0, 0, 0.1016], ["O", "2a", 0, 0, 0.4012], ["O", "2b", "1/3", "2/3", 0.1816], ["O", "2b", "1/3", "2/3", 0.8036], ["O", "6c", 0.145, 0.855, 0.3047], ["O", "6c", 0.1567, 0.8433, 0.6963], ["O", "6c", 0.1804, 0.8196, 0.4958], ["O", "6c", 0.4935, 0.5065, 0.8984], ["O", "6c", 0.4967, 0.5033, 0.0943]], "relaxed_in": "r²SCAN+U (U = 1.7 eV on Mn)", "before_relaxation": {"source": "a guess, made by putting other elements into another crystal's structure, and relaxing or resizing it with learned potentials", "space_group": "P6_3mc", "cell": {"a": 5.606, "c": 22.218}, "sites": [["La", "2b", "1/3", "2/3", 0], ["Mn", "2b", "1/3", "2/3", 0.2727], ["Al", "2a", 0, 0, 0.2503], ["Al", "2a", 0, 0, 0.4818], ["Al", "2b", "1/3", "2/3", 0.4347], ["Al", "2b", "1/3", "2/3", 0.5559], ["Al", "2b", "1/3", "2/3", 0.7226], ["Al", "6c", 0.1673, 0.8327, 0.8544], ["Al", "6c", 0.1683, 0.8317, 0.1391], ["O", "2a", 0, 0, 0.1027], ["O", "2a", 0, 0, 0.4], ["O", "2b", "1/3", "2/3", 0.1826], ["O", "2b", "1/3", "2/3", 0.8037], ["O", "6c", 0.145, 0.855, 0.3044], ["O", "6c", 0.1565, 0.8435, 0.6973], ["O", "6c", 0.1803, 0.8197, 0.4957], ["O", "6c", 0.4932, 0.5068, 0.8981], ["O", "6c", 0.4965, 0.5035, 0.095]]}}, "notes_on_the_results": {"notes": ["Through its 12 O, La shares faces with 6 Al, edges with 9 Al, and corners with 6 La. Through its 4 O, Mn shares corners with 12 Al. Through its 4 to 6 O, each Al shares faces with 0 to 3 La and 0 to 1 Al, edges with 0 to 3 La and 0 to 6 Al, and corners with 0 to 3 Mn and 3 to 12 Al (Al–O–Al 116 to 147°).", "The relaxed crystal is itself among the listed phases, one built by analogy with a form of LaMgAl₁₁O₁₉.", "Occupations of the d shells' natural orbitals, out of 1 for each spin, with U = 1.7 eV on Mn: Mn, majority 1.00 × 2, 0.99, 0.98 × 2 and minority 0.09 × 2, 0.07, 0.03 × 2."]}, "run_times": {"relaxation_and_ground_state": ["The learned potential PET-OMat, first guess at the structure, which DFT may not use (64 atoms): 13 s on 4 vCPUs (AMD EPYC).", "r²SCAN+U single point, 12 runs (spin-polarised): from 11 s (64 atoms, 16 k-points, light settings) to 2.3 min (128 atoms, 48 k-points) on 16 vCPUs (AMD EPYC), summing to 8.4 min.", "r²SCAN+U relaxation (64 atoms, 16 k-points, spin-polarised, 5 steps): 22 s on 16 vCPUs (AMD EPYC).", "r²SCAN+U single point with band energies, 2 runs (128 atoms, 48 k-points, spin-polarised): 3.7 min (bands at 26 k-points) and 4.0 min (bands at 34 k-points) on 16 vCPUs (AMD EPYC).", "Together these used 4.4 vCPU-hours."]}}